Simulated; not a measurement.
{"formula": "Sr3CaBr6Cl2", "space_group": "C2/m", "property": "refractive index and optical absorption", "method": {"name": "r²SCAN+rVV10 by independent particles, moved to HSE06's gap, without excitons, local fields, phonons or spin–orbit coupling", "program": "dft", "known_error": "In our tests on 54 crystals with direct gaps over 1.2 eV, it missed the refractive index measured below the gap by 3% on average, while Abbe numbers were about a quarter too high, and absorption near the edge was often only half the measured."}, "notes": ["The onsets rest on HSE06's gap, which is too narrow in such halides, and leave out excitons, which lower a real edge and so take back part of that error. In our tests on five, that gap lay from 1.5 eV under the measured edge of absorption to 0.3 above it.", "The remaining notes are on the crystal's structure and ground state.", "The gap of a halide in r²SCAN+rVV10 is typically 25 to 35% too narrow, by our tests."], "caution": "Some of these results are doubtful; see the notes after them.", "values": {"refractive_index_at_long_wavelengths": 1.71, "electronic_permittivity": 2.94, "refractive_index_at_589_nm": 1.74, "refractive_index_at_589_nm_by_polarisation": {"at 19° from c": 1.72, "at 16° from a": 1.75, "along b": 1.75}, "birefringence_at_long_wavelengths": 0.029, "birefringence_at_589_nm": 0.031, "abbe_number": 37, "onset_of_direct_absorption_at_1_per_μm_eV": 5.94, "onset_above_band_gap_eV": 0.15, "onset_of_direct_absorption_at_10_per_μm_eV": 6.47, "direct_absorption_at_589_nm_per_μm": 0, "efficiency_of_an_ideal_solar_cell_0.5_μm_thick_by_direct_absorption_percent": 0.0}, "structure": {"cell": {"a": 14.937, "b": 8.74, "c": 6.344, "beta": 93.5}, "sites": [["Sr", "2a", 0, 0, 0], ["Sr", "4f", 0.25, 0.25, 0.5], ["Ca", "2d", 0, 0.5, 0.5], ["Br", "4i", 0.3461, 0, 0.7518], ["Br", "8j", 0.0847, 0.2583, 0.7543], ["Cl", "4i", 0.1673, 0, 0.2595]], "relaxed_in": "r²SCAN+rVV10", "starting_structure": "a calculated one from the Alexandria database"}, "ground_state": {"method": "r²SCAN+rVV10", "program": "dft", "energy_above_hull_meV_per_atom": 76, "magnetic_order": "none"}, "notes_on_the_results": {"notes": ["Every transition is moved up by 0.62 eV, which makes the least direct gap 5.79 eV, as in HSE06. That is also its band gap.", "The transition across r²SCAN+rVV10's least direct gap, at Γ, is allowed: its Kane energy 2|p|²/m is 1.98 eV, as a mean over polarisations.", "Some polarisation reaches 1 per μm at 5.81 eV, and at 6.23 eV all of them do, a spread of 0.42 eV. The first polarisation lies at 17° from c and the last at 8° from a, 85° apart.", "Up to 13 eV, the mean ε₂, smoothed by 0.1 eV, has peaks of 4.7 at 8.2 eV and 2.9 at 11.8 eV.", "Spin–orbit coupling, which is left out, narrows the band gap by 0.08 eV, and may move the onsets by as much."]}, "run_times": {"this_property": ["HSE06 single point with band energies (12 atoms, 18 k-points, bands at 5 k-points): 15 s on 16 vCPUs (Intel Xeon).", "r²SCAN+rVV10 single point with independent-particle optics (12 atoms, 48 k-points, 12-point k-mesh for the optics, 139 bands, k·p interpolation between the k-points): 47 s on 4 vCPUs (AMD EPYC).", "r²SCAN+rVV10 single point with independent-particle optics (12 atoms, 48 k-points, 1 k-point for the optics, 59 empty bands): 48 s on 4 vCPUs (Intel Xeon).", "Together these used 10 vCPU-minutes."]}}